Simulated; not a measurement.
{"formula": "K4ZnAs2", "space_group": "R-3m", "property": "band gap", "method": {"name": "HSE06, without phonons or spin–orbit coupling, but for the values that name the coupling", "program": "dft", "known_error": "In our tests on 150 semiconductors to which it gave 1 to 4 eV, HSE06 missed the measured gap by 0.3 eV on average, and was up to about 1 eV too narrow in ionic ones."}, "notes": ["Coordinates of k are in the reciprocal axes of the conventional cell."], "values": {"band_gap_eV": 1.43, "gap_type": "indirect", "valence_top_at": "zone-boundary point k = (0, 0.5, 1)", "conduction_bottom_at": "Γ", "least_direct_gap_eV": 1.49, "least_direct_gap_at": "Γ", "band_gap_with_spin_orbit_eV": 1.42}, "structure": {"cell": {"a": 5.69, "c": 26.706}, "sites": [["K", "6c", 0, 0, 0.2085], ["K", "6c", 0, 0, 0.3829], ["Zn", "3a", 0, 0, 0], ["As", "6c", 0, 0, 0.0854]], "relaxed_in": "r²SCAN+rVV10", "starting_structure": "a measured one from the Crystallography Open Database"}, "ground_state": {"method": "r²SCAN+rVV10", "program": "dft", "energy_above_hull_meV_per_atom": 0, "band_gap_eV": 1.11, "magnetic_order": "none"}, "notes_on_the_results": {"notes": ["The gap with spin–orbit coupling is HSE06's, less the 0.01 eV that the coupling takes from the gap in r²SCAN on this structure.", "In r²SCAN the coupling makes the gap direct."]}, "run_times": {"this_property": ["HSE06 single point with band energies (7 atoms, 64 k-points, bands at 2 k-points): 16 s on 16 vCPUs (AMD EPYC).", "r²SCAN single point, 2 runs (7 atoms): 5 s (32 k-points) and 8 s (196 k-points) on 4 vCPUs (AMD EPYC).", "r²SCAN single point with band energies, 3 runs (7 atoms, 32 k-points): from 6 s (bands at 12 k-points) to 10 s (bands at 47 k-points) on 4 vCPUs (AMD EPYC), summing to 23 s.", "r²SCAN+SOC single point with band energies (7 atoms, 32 k-points, with a search for the band edges over many further k-points): 9 s on 16 vCPUs (AMD EPYC).", "Together these used 9.1 vCPU-minutes.", "Of these, the runs added for a study of the band edges with spin–orbit coupling (methods run: r²SCAN, r²SCAN+SOC) used 4.8 vCPU-minutes.", "A calculation may also rest on runs that weren't added for it."]}}